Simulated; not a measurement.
{"formula": "CrNi2B4", "space_group": "Immm", "property": "relaxed structure and formation energy", "method": {"name": "r²SCAN", "program": "dft", "known_error": "On magnetic metals in our tests, it missed measured formation enthalpies by 0.08 eV per atom and volumes by 2% on average. Its competing phases and elements may have used any of our builds. Put on one zero, their energies agreed within 0.13 meV per atom in nine of ten, but about one magnetic run in fifty ended in another state."}, "notes": ["A learned potential took the relaxation's first steps, and DFT finished it. No distortion of lower symmetry was looked for, except any that an order of spins or orbitals brings, so the crystal may be unstable against one.", "The hull is built from a list of measured and predicted phases of these elements, in the same method. Most of those were relaxed by a learned potential and then loosely by DFT, which in a few left the potential's cell as it was.", "In our tests the cohesive energies of 22 transition metals missed by 0.4 eV per atom on average, and a compound carries its elements' errors in proportion.", "The states at the Fermi level are averaged over about 0.1 eV.", "A label such as B1 counts that element's sites, in the structure's order.", "Our list of phases has no other structure of this formula, so none was compared.", "r²SCAN puts the magnetic metals Cr, Fe and Co too low in energy beside many of their compounds, so one that has been made can seem unstable, most of all where that element is among its competing phases. In our tests, the formation energies of CoSb, Co₂P, Zr₂Co, HfCo₂, FeGe, FeSi and Cr₃Si lay about 0.1 to 0.2 eV per atom above measured ones, but those of Pt's alloys with Cr or Fe (CrPt₃, FePt, FePt₃ and Fe₃Pt) lay about as far below.", "r²SCAN can give a metal moments that are too large, or that the real one lacks, and can choose the wrong order."], "values": {"formation_energy_eV_per_atom": -0.291, "energy_above_hull_meV_per_atom": 11, "cohesive_energy_eV_per_atom": 5.66, "band_gap_eV": 0.0, "states_at_fermi_level_per_eV_per_atom": 0.33, "unenhanced_sommerfeld_coefficient_mJ_per_K2_per_mol_of_atoms": 0.77, "density_g_per_cm3": 6.43, "volume_Å3_per_atom": 7.84, "magnetic_order": "antiferromagnetic", "kind_of_order_is_decided_in_this_method": true, "net_moment_μB_per_formula_unit": 0.0, "dimensions_of_bonding": 3, "is_polar": false, "nearest_neighbours_Å": {"B–B": 1.72, "Ni–B": 2.08, "Cr–B": 2.27}, "neighbours": {"Cr": "12 B (8 at 2.27 and 4 at 2.33 Å), 4 Ni at 2.78 Å and 4 Cr (2 at 2.95 and 2 at 2.99 Å)", "Ni": "7 B (1 at 2.08, 2 at 2.11 and 4 at 2.17 Å), 4 Ni at 2.59 Å and 2 Cr at 2.78 Å", "B1": "3 B (1 at 1.72 and 2 at 1.74 Å), 2 Ni at 2.11 Å and 4 Cr at 2.27 Å", "B2": "2 B at 1.74 Å (116° apart), 5 Ni (1 at 2.08 and 4 at 2.17 Å) and 2 Cr at 2.33 Å"}, "lowest_mixture_of_other_formulas": [{"formula": "Ni4B3", "space_group": "Pnma", "share_of_atoms": 0.5, "formation_energy_eV_per_atom": -0.283, "structure_is_from": "the Materials Project"}, {"formula": "CrB2", "space_group": "P6/mmm", "share_of_atoms": 0.321, "formation_energy_eV_per_atom": -0.351, "structure_is_from": "the Materials Project"}, {"formula": "CrB4", "space_group": "Pnnm", "share_of_atoms": 0.179, "formation_energy_eV_per_atom": -0.271, "structure_is_from": "the Materials Project"}], "energy_above_that_mixture_meV_per_atom": 11}, "structure": {"cell": {"a": 2.99, "b": 2.946, "c": 12.463}, "sites": [["Cr", "2a", 0, 0, 0], ["Ni", "4j", 0.5, 0, 0.3109], ["B", "4i", 0, 0, 0.4308], ["B", "4j", 0.5, 0, 0.1437]], "relaxed_in": "r²SCAN", "before_relaxation": {"source": "a calculated one, made by putting other elements into a structure from the Materials Project or the Crystallography Open Database and relaxing it with the learned potential PET-OMat", "space_group": "Immm", "cell": {"a": 2.947, "b": 2.982, "c": 12.465}, "sites": [["Cr", "2a", 0, 0, 0], ["Ni", "4j", 0.5, 0, 0.3119], ["B", "4i", 0, 0, 0.431], ["B", "4j", 0.5, 0, 0.1423]]}}, "notes_on_the_results": {"notes": ["The formation energy is relative to antiferromagnetic bcc Cr, ferromagnetic fcc Ni and α-rhombohedral B."]}, "run_times": {"relaxation_and_ground_state": ["The learned potential PET-OMat, first guess at the structure, which DFT may not use (7 atoms): 9 s on 4 vCPUs (Intel Xeon).", "r²SCAN single point, 3 runs (spin-polarised): from 5 s (7 atoms, 160 k-points) to 70 s (14 atoms, 768 k-points) on 4 vCPUs, summing to 99 s.", "r²SCAN relaxation, 2 runs (spin-polarised): 24 s (7 atoms, 675 k-points, 7 steps) and 40 s (14 atoms, 324 k-points, 8 steps) on 4 vCPUs (Intel Xeon 6975P-C).", "r²SCAN single point, 4 runs (7 atoms, light settings): from 8 s (800 k-points) to 12 s (675 k-points, spin-polarised) on 4 vCPUs (AMD EPYC), summing to 41 s.", "r²SCAN single point, 12 runs (spin-polarised): from 7 s (14 atoms, 400 k-points, light settings) to 58 s (28 atoms, 400 k-points, light settings) on 16 vCPUs (AMD EPYC), summing to 3.1 min.", "r²SCAN relaxation (14 atoms, 324 k-points, spin-polarised, 7 steps): 23 s on 16 vCPUs (AMD EPYC).", "r²SCAN single point with band energies (14 atoms, 768 k-points, bands at 546 k-points, spin-polarised): 56 s on 16 vCPUs (AMD EPYC).", "Together these used 85 vCPU-minutes."]}}